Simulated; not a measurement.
{"formula": "Li2ScPuSe4", "space_group": "P2/m", "property": "magnetic ground state among collinear orders", "method": {"name": "r²SCAN", "program": "dft", "known_error": "On compounds of Ce, Yb and the actinides in our tests, it told rightly whether a magnet has a net moment or is an antiferromagnet in 29 of 41, and gave moments to 30 of 43 that have no magnetic order."}, "notes": ["The moments are spins alone, and a site's is that within a sphere whose radius is about 0.4 of its atom's shortest bond.", "A label such as Se2 counts that element's sites, in the structure's order.", "The values with spin–orbit coupling rest on a further run, with no atom moved and the spins started along c. All the others leave it out. A small change in an actinide's spin doesn't show that the coupling matters little.", "A partly filled 5f shell has several states in r²SCAN, and a calculation can end in one that is up to 0.1 eV per atom above the lowest, with another gap and another ranking of the magnetic orders.", "The moments on plutonium are the spins alone, without the orbital moment, which opposes the spin and is usually as large or larger. The real moments on plutonium, and their order, may be quite different, or they may vanish. With five 5f electrons plutonium's real moment is about 1 μB at most, and with six it is zero, so a larger spin here doesn't mean a larger real moment.", "r²SCAN puts the filled 5f levels of plutonium too high and the empty ones too low, so the real gap may be much wider than r²SCAN's.", "With spin–orbit coupling a gap in r²SCAN is usually too narrow, so it needn't be nearer the real one than the gap without."], "caution": "Some of these results are doubtful; see the notes after them.", "structure": {"cell": {"a": 6.841, "b": 4.027, "c": 6.965, "beta": 109.9}, "sites": [["Li", "1a", 0, 0, 0], ["Li", "1f", 0, 0.5, 0.5], ["Sc", "1e", 0.5, 0.5, 0], ["Pu", "1g", 0.5, 0, 0.5], ["Se", "2m", 0.2564, 0, 0.766], ["Se", "2n", 0.248, 0.5, 0.2319]], "relaxed_in": "r²SCAN", "starting_structure": "a calculated one from the Alexandria database"}, "values": {"magnetic_order": "ferromagnetic", "kind_of_order_is_decided_in_this_method": false, "net_moment_μB_per_formula_unit": 5.0, "magnetisation_T": 0.32, "site_moments_μB": {"Sc": 0.03, "Pu": 4.77, "Se2": -0.05}, "with_spin_orbit": {"sizes_of_spin_moments_μB": {"Pu": 4.59}, "net_spin_moment_μB_per_formula_unit": 4.85}, "without_it_on_the_same_k_points": {"sizes_of_spin_moments_μB": {"Pu": 4.77}, "net_spin_moment_μB_per_formula_unit": 5.0}, "list_of_orders": [{"order": "spins opposed in all of the Pu–Pu pairs at 4.03 Å, none at 6.84 Å and all at 6.96 Å", "energy_meV_per_magnetic_atom": -1.1}, {"order": "spins opposed in none of the Pu–Pu pairs at 4.03 Å, all at 6.84 Å and none at 6.96 Å", "energy_meV_per_magnetic_atom": -0.6}, {"order": "spins opposed in all of the Pu–Pu pairs at 4.03 Å, all at 6.84 Å and all at 6.96 Å", "energy_meV_per_magnetic_atom": -0.5}, {"order": "spins opposed in none of the Pu–Pu pairs at 4.03 Å, none at 6.84 Å and all at 6.96 Å", "energy_meV_per_magnetic_atom": -0.4}, {"order": "parallel spins", "energy_meV_per_magnetic_atom": 0}]}, "ground_state": {"method": "r²SCAN", "program": "dft", "energy_above_hull_meV_per_atom": 19}, "notes_on_the_results": {"notes": ["By their coarse meshes of k-points, the list's energies can be several meV off.", "The magnetic order is undecided, since the lowest states are too close to rank with confidence. One of them has opposed spins and no net moment, and the values are for another.", "This is the lowest state found from eight collinear starts. The list's distances and energies, per Pu, are from rougher runs with fewer k-points, on the structure relaxed from parallel spins. With the full k-points, and relaxed only where that promised a gain, the best other state lies 0.1 meV per Pu higher. The gap depends on the order: in r²SCAN and on the same k-points, another state, with opposed spins and no net moment, has a gap that is 0.31 eV wider. In the rougher runs, an opposed order at +1.6 meV per Pu has a gap in r²SCAN that is 0.42 eV wider than parallel spins'. The list leaves out further states, from +0.3 up."]}}